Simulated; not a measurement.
{"formula": "Ba2MnS4", "space_group": "Pnma", "property": "magnetic ground state among collinear orders", "method": {"name": "r²SCAN+rVV10", "program": "dft", "known_error": "On metals of V to Ni other than oxides and halides in our tests, it told rightly whether a magnet has a net moment or is an antiferromagnet in 82 of 96, made strong magnets' net moments 14% too large on average, and gave moments to 13 of 22 that have no magnetic order. Its competing phases and elements may have used any of our builds. Put on one zero, their energies agreed within 0.13 meV per atom in nine of ten, but about one magnetic run in fifty ended in another state."}, "notes": ["The moments are spins alone, and a site's is that within a sphere whose radius is about 0.4 of its atom's shortest bond.", "A label such as S2 counts that element's sites, in the structure's order.", "The polarisation is averaged over about 0.1 eV.", "Without a U, r²SCAN+rVV10 can turn an insulating sulfide or selenide with moments into a metal, as r²SCAN did GaV₄S₈ in our tests, though most such metals had no gap in HSE06 either.", "r²SCAN+rVV10 can give a metal moments that are too large, or that the real one lacks, and can choose the wrong order."], "caution": "Some of these results are doubtful; see the notes after them.", "structure": {"cell": {"a": 9.066, "b": 6.608, "c": 11.957}, "sites": [["Ba", "4c", 0.0198, 0.25, 0.1658], ["Ba", "4c", 0.3707, 0.25, 0.903], ["Mn", "4c", 0.2741, 0.25, 0.5718], ["S", "4c", 0.0129, 0.25, 0.8933], ["S", "4c", 0.1828, 0.25, 0.4037], ["S", "8d", 0.1736, 0.5118, 0.6455]], "relaxed_in": "r²SCAN+rVV10", "starting_structure": "a calculated one from the Alexandria database"}, "values": {"magnetic_order": "ferromagnetic", "kind_of_order_is_decided_in_this_method": true, "net_moment_μB_per_formula_unit": 3.0, "magnetisation_T": 0.2, "site_moments_μB": {"Mn": 2.71, "S2": -0.03, "S3": -0.05}, "spin_polarisation_at_fermi_level_percent": 100, "whole_band_gap_of_the_insulating_spin_eV": 2.09, "list_of_orders": [{"order": "parallel spins", "energy_meV_per_magnetic_atom": 0}, {"order": "spins opposed in half of the Mn–Mn pairs at 5.54 Å, half at 6.22 Å and none at 6.61 Å", "energy_meV_per_magnetic_atom": 22}, {"order": "spins opposed in all of the Mn–Mn pairs at 5.54 Å, 1/4 at 6.22 Å and none at 6.61 Å", "energy_meV_per_magnetic_atom": 23}, {"order": "spins opposed in none of the Mn–Mn pairs at 5.54 Å, half at 6.22 Å and none at 6.61 Å", "energy_meV_per_magnetic_atom": 28}]}, "ground_state": {"method": "r²SCAN+rVV10", "program": "dft", "energy_above_hull_meV_per_atom": 61}, "notes_on_the_results": {"notes": ["By their coarse meshes of k-points, the list's energies can be several meV off.", "This is the lowest state found from 11 collinear starts. The list's distances and energies, per Mn, are from rougher runs with fewer k-points, on the structure relaxed from parallel spins. With the two compared states relaxed and with the full k-points, the best other state lies 15.1 meV per Mn higher. The list leaves out further states, from +30 up.", "The best other state, which lay at +22 meV per Mn in the rougher runs, has relaxed into a structure that differs from the ground state's by shifts of up to 0.16 Å. A start with parallel spins that is relaxed from there reaches no clearly lower form.", "It is a half-metal, with its gap in the minority spin."]}}